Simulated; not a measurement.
{"formula": "Cs5RuO4F2", "space_group": "Amm2", "property": "band gap", "method": {"name": "HSE06, without phonons or spin–orbit coupling", "program": "dft", "known_error": "In our one test on a magnet of a 4d or 5d metal HSE06's gap was about 2 eV wider than the measured one, and in 44 magnetic insulators of 3d metals it missed by 0.7 eV on average."}, "notes": ["The least direct gap is taken within one spin.", "HSE06's band edges were sought on its k-mesh, at points where the ground state's bands lie at or near their edges, and where its own levels pointed to a narrower gap. So a place that symmetry doesn't fix is usually taken from those bands, and is only rough.", "An atomic sphere holds only a third to three quarters of a 4d or 5d ion's spin.", "Coordinates of k are in the reciprocal axes of the conventional cell.", "The remaining notes are on the crystal's structure and ground state.", "r²SCAN+rVV10 can choose the wrong magnetic order, or give one to a crystal that really has none."], "caution": "The crystal's structure or ground state is in some doubt; see the notes after the results.", "values": {"band_gap_eV": 1.77, "gap_type": "indirect, but nearly direct", "valence_top_at": "near k = (0.49, 0, 0.51)", "conduction_bottom_at": "near k = (0, 0, 0.67)", "least_direct_gap_eV": 1.79, "least_direct_gap_at": "near k = (0, 0, 0.56)", "sizes_of_the_largest_moments_within_atomic_spheres_μB": {"Ru": 0.47}}, "structure": {"cell": {"a": 8.37, "b": 10.336, "c": 6.974}, "sites": [["Cs", "2a", 0, 0, 0], ["Cs", "8f", 0.2659, 0.1834, 0.4873], ["Ru", "2b", 0.5, 0, -0.0129], ["O", "4c", 0.3263, 0, 0.1463], ["O", "4e", 0.5, 0.1367, 0.8192], ["F", "4d", 0, 0.2301, 0.744]], "relaxed_in": "r²SCAN+rVV10", "starting_structure": "a calculated one from the Alexandria database"}, "ground_state": {"method": "r²SCAN+rVV10", "program": "dft", "energy_above_hull_meV_per_atom": 56, "band_gap_eV": 0.34, "magnetic_order": "ferromagnetic", "kind_of_order_is_decided_in_this_method": false}, "notes_on_the_results": {"notes": ["Both edges belong to the minority spin.", "The remaining notes are on the crystal's structure and ground state.", "The magnetic order is undecided, since the lowest states are too close to rank with confidence.", "The ground state leaves out spin–orbit coupling, which is strong on Ru, and can change or remove the moments, and with them the order and any gap."]}, "run_times": {"this_property": ["HSE06 single point with band energies (12 atoms, 36 k-points, bands at 5 k-points, spin-polarised): 85 s on 16 vCPUs (Intel Xeon)."]}}